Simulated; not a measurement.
{"formula": "La3Zn3Ge2SbO14", "space_group": "P321", "property": "lattice thermal conductivity", "of": {"temperature_K": 300}, "method": {"name": "harmonic phonons by finite displacements in r²SCAN", "program": "Our DFT code for the forces and phonopy 4.13 for the interpolation, with our own scripts for the force constants and sums", "known_error": "In our tests of r²SCAN, 11 of 136 crystals with a measured structure had an imaginary mode, and in 7 crystals whose lowest mode was at 20i to 73i cm⁻¹, VASP's lay within 9 cm⁻¹ of it."}, "notes": ["The values leave out spin–orbit coupling.", "The remaining notes are on the crystal's structure and ground state.", "The gap in r²SCAN is typically 20 to 30% too narrow, by our tests."], "caution": "Some of these results are doubtful; see the notes after them.", "structure": {"cell": {"a": 8.328, "c": 5.238}, "sites": [["La", "3e", 0.4213, 0, 0], ["Zn", "3f", 0.7633, 0, 0.5], ["Ge", "2d", "1/3", "2/3", 0.5502], ["Sb", "1a", 0, 0, 0], ["O", "2d", "1/3", "2/3", 0.2169], ["O", "6g", 0.0837, 0.2238, 0.2192], ["O", "6g", 0.1516, 0.6811, 0.6994]], "relaxed_in": "r²SCAN", "starting_structure": "a measured one from the Crystallography Open Database"}, "values": {"conductivity_W_per_m_K": null}, "ground_state": {"method": "r²SCAN", "program": "our DFT code", "energy_above_hull_meV_per_atom": 3, "magnetic_order": "none"}, "notes_on_the_results": {"notes": ["No conductivity was calculated, since the Boltzmann equation needs every phonon to be real.", "There are imaginary modes at 1 of the 4 wavevectors that were calculated. The lowest calculated mode is 57i cm⁻¹ at Γ. It has 72% of its kinetic energy on O and 24% on La. O moves furthest. So the crystal would distort at 0 K, unless zero-point motion prevents it. Heat can make such a structure stable, which harmonic phonons can't show.", "The remaining notes are on the crystal's structure and ground state.", "The crystal's relaxation began in space group C2 with 23 atoms in the primitive cell, and ended within 0.03 Å of the higher symmetry of space group P321."]}, "run_times": {"this_property": ["Our DFT code, r²SCAN single point (23 atoms, 72 k-points): 36 s on 4 vCPUs (AMD EPYC).", "Our DFT code, r²SCAN single point, 112 runs: from 13 s (23 atoms, 72 k-points) to 2.1 min (46 atoms, 36 k-points) on 16 vCPUs, summing to 79 min.", "Our DFT code, r²SCAN DFPT permittivity and Born charges with their ground state (23 atoms, 32 k-points, further k-points of its own for the field's response): 31 s on 16 vCPUs (AMD EPYC).", "phonopy, phonon spectrum and thermal properties from given force constants (23 atoms): 7 s on 4 vCPUs (AMD EPYC).", "phonopy, phonon density of states from given force constants (23 atoms): 4 s on 4 vCPUs (AMD EPYC).", "Together these used 21 vCPU-hours."]}}